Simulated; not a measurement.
{"formula": "MnGaAm3S7", "space_group": "P6_3", "property": "relaxed structure and formation energy", "method": {"name": "r²SCAN", "program": "dft", "known_error": "On compounds of Pa to Cm in our tests, with or without rVV10, it missed over 50 measured formation enthalpies by 0.07 to 0.08 eV per atom and 147 volumes by 2.2% on average."}, "notes": ["DFT took every step of the relaxation. No distortion of lower symmetry was looked for, except any that an order of spins or orbitals brings, so the crystal may be unstable against one.", "The values with spin–orbit coupling rest on a further run, with no atom moved and the spins started along c. All the others leave it out. With Pa to Cm we haven't tested the coupling's effect on the formation energy against measurement, and it can differ much between functionals and between programs.", "The hull is built from a list of measured and predicted phases of these elements, in the same method. Most of those were relaxed by a learned potential and then loosely by DFT, which in a few left the potential's cell as it was.", "In our tests the cohesive energies of 22 transition metals missed by 0.4 eV per atom on average, and a compound carries its elements' errors in proportion.", "In our tests the cohesive energies of Th to Cm missed by up to 1 eV per atom.", "The density takes Am's mass number as 243.", "A label such as S1 counts that element's sites, in the structure's order.", "Our list of phases has no other structure of this formula, so none was compared.", "Nearly all the compounds of Am from which the hull is built are copies of like elements' compounds, so a missing competing phase is likelier than usual.", "A partly filled 5f shell has several states in r²SCAN, and a calculation can end in one that is up to 0.1 eV per atom above the lowest, with another gap and another ranking of the magnetic orders. In our tests against measurement, r²SCAN bound trivalent americium too weakly, by about 0.8 eV for each Am atom, and tetravalent by 0.4. So it can make americium divalent where it really isn't.", "The moments on americium are the spins alone, without the orbital moment. In trivalent americium, the usual kind, the orbital moment cancels the spin, so americium may really have no moment.", "Americium has no stable isotope, so this crystal is radioactive.", "Without a U, r²SCAN can turn an insulating sulfide or selenide with moments into a metal, as r²SCAN did GaV₄S₈ in our tests, though most such metals had no gap in HSE06 either.", "r²SCAN can give a metal moments that are too large, or that the real one lacks, and can choose the wrong order."], "caution": "Some of these results are doubtful; see the notes after them.", "structure": {"cell": {"a": 9.897, "c": 6.204}, "sites": [["Mn", "2a", 0, 0, 0], ["Ga", "2b", "1/3", "2/3", 0.1061], ["Am", "6c", 0.1438, 0.3794, 0.6797], ["S", "2b", "1/3", "2/3", 0.4696], ["S", "6c", 0.0947, 0.2312, 0.2632], ["S", "6c", 0.0942, 0.5766, 0.9555]], "relaxed_in": "r²SCAN", "before_relaxation": {"source": "a guess, made by putting other elements into another crystal's structure, with its cell estimated from like compounds, by learned potentials and a fit to DFT's volumes", "space_group": "P6_3", "cell": {"a": 10.027, "c": 6.032}, "sites": [["Mn", "2a", 0, 0, 0], ["Ga", "2b", "1/3", "2/3", 0.1471], ["Am", "6c", 0.1402, 0.3746, 0.7247], ["S", "2b", "1/3", "2/3", 0.518], ["S", "6c", 0.0903, 0.2381, 0.2617], ["S", "6c", 0.0964, 0.5801, 0.9927]]}}, "values": {"formation_energy_eV_per_atom": -1.606, "energy_above_hull_meV_per_atom": 14, "cohesive_energy_eV_per_atom": 4.41, "band_gap_eV": 0.0, "states_at_fermi_level_per_eV_per_atom": 0.47, "unenhanced_sommerfeld_coefficient_mJ_per_K2_per_mol_of_atoms": 1.12, "density_g_per_cm3": 6.8, "volume_Å3_per_atom": 21.93, "magnetic_order": "ferrimagnetic", "kind_of_order_is_decided_in_this_method": true, "net_moment_μB_per_formula_unit": 18.0, "formation_energy_with_spin_orbit_eV_per_atom": -1.634, "band_gap_with_spin_orbit_eV": 0.0, "states_at_fermi_level_with_spin_orbit_per_eV_per_atom": 0.77, "dimensions_of_bonding": 3, "is_polar": true, "nearest_neighbours_Å": {"Ga–S": 2.26, "Mn–S": 2.48, "Am–S": 2.82}, "neighbours": {"Mn": "6 S (3 at 2.48 and 3 at 2.58 Å) [MnS₆ octahedron, angles 84 to 94°]", "Ga": "4 S (1 at 2.26 and 3 at 2.27 Å) [GaS₄ tetrahedron, angles 104 to 114°]", "Am": "7 S at 2.82 to 2.98 Å", "S1": "1 Ga at 2.26 Å and 3 Am at 2.82 Å", "S2": "2 Mn at 2.48 and 2.58 Å (76° apart) and 3 Am (1 at 2.84, 1 at 2.89 and 1 at 2.98 Å)", "S3": "1 Ga at 2.27 Å and 3 Am (1 at 2.82, 1 at 2.94 and 1 at 2.95 Å)"}, "shortest_distances_of_other_pairs_Å": {"Mn–Mn": 3.1, "Mn–Am": 3.47, "Ga–Am": 3.64}, "lowest_mixture_of_other_formulas": [{"formula": "Am3S4", "space_group": "I-43d", "share_of_atoms": 0.583, "formation_energy_eV_per_atom": -2.149, "structure_is_by_analogy": true}, {"formula": "MnGa2S4", "space_group": "I-4", "share_of_atoms": 0.292, "formation_energy_eV_per_atom": -0.919, "structure_is_from": "the Materials Project"}, {"formula": "MnS2", "space_group": "P-3m1", "share_of_atoms": 0.125, "formation_energy_eV_per_atom": -0.782, "structure_is_by_analogy": true}], "energy_above_that_mixture_meV_per_atom": 14}, "notes_on_the_results": {"notes": ["The states at the Fermi level are averaged over about 0.1 eV. Its bands overlap so little that this average may be what gives it most of them, so they and the Sommerfeld coefficient are only rough.", "Through its 6 S, Mn shares faces with 2 Mn and 3 Am, edges with 3 Am, and corners with 3 Am. Through its 4 S, Ga shares edges with 3 Am, and corners with 6 Am. Through its 7 S, Am shares a face with 1 Mn, edges with 1 Mn, 1 Ga and 4 Am, and corners with 1 Mn, 2 Ga and 6 Am.", "The formation energy is relative to antiferromagnetic δ-Mn (lower in r²SCAN than its usual form), α-Ga, distorted double hcp Am (antiferromagnetic in r²SCAN, unlike the real metal) and orthorhombic S₈.", "The relaxed crystal is itself among the listed phases, one built by analogy with a form of Nd₃MnGaS₇.", "In its magnetic order, a distortion shifts atoms by up to 0.05 Å, which is averaged out in the structure that is given. Before that averaging, half of Am has 7 S at 2.82 to 2.98 Å and half has 7 S at 2.80 to 2.98 Å; half of Mn has 6 S (3 at 2.51 and 3 at 2.61 Å) and half has 6 S (3 at 2.44 and 3 at 2.55 Å).", "Any gap is under 0.05 eV, as the valence and conduction bands touch or nearly do. They are at most 0.03 eV apart. r²SCAN puts the filled 5f levels of americium too high and the empty ones too low, which can close a gap, and then makes its magnetic order unreliable.", "Spin–orbit coupling's change in the states at the Fermi level is so large that it may come from a sharp peak in the density of states, and is then unreliable."]}, "run_times": {"relaxation_and_ground_state": ["r²SCAN single point (24 atoms, 36 k-points, spin-polarised): 4.6 min on 4 vCPUs (Intel Xeon).", "r²SCAN single point, 15 runs (spin-polarised): from 63 s (24 atoms, 96 k-points, light settings) to 31 min (96 atoms, 24 k-points, light settings) on 16 vCPUs, summing to 77 min.", "r²SCAN relaxation, 2 runs (24 atoms, 96 k-points, spin-polarised, 8 steps): 5.2 to 5.6 min each on 16 vCPUs (AMD EPYC).", "r²SCAN single point with band energies, 3 runs (24 atoms, 200 k-points, spin-polarised): from 4.9 min (bands at 9 k-points) to 11 min (bands at 124 k-points) on 16 vCPUs (Intel Xeon), summing to 23 min.", "r²SCAN single point with density of states (24 atoms, 36 k-points, 288-point k-mesh for the density of states, spin-polarised): 5.4 min on 16 vCPUs (Intel Xeon).", "r²SCAN+SOC single point with density of states (24 atoms, 36 k-points, 288-point k-mesh for the density of states): 30 min on 16 vCPUs (Intel Xeon).", "Together these used 39 vCPU-hours."]}}